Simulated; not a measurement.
{"formula": "MgAl2O4", "space_group": "Fd-3m", "property": "relaxed structure and ground state", "method": {"name": "RPBE", "program": "dft", "in_general": "The crystal is relaxed with density functional theory in a plane-wave PAW code, using RPBE, a GGA functional, with spin. DFT starts from a learned potential's guess (PET-MAD or PET-OMat) where that lies near the starting structure, and from the starting structure too where the guess goes far. A few collinear magnetic orders are tried wherever a moment survives, and the relaxation keeps the starting symmetry unless such an order lowers it. All this is at 0 K, for perfectly ordered crystals, without zero-point energy, spin–orbit coupling, a Hubbard U or long-range dispersion forces."}, "structure": {"origin_choice": 2, "cell": {"a": 8.235}, "sites": [["Mg", "8a", 0.125, 0.125, 0.125], ["Al", "16d", 0.5, 0.5, 0.5], ["O", "32e", 0.2636, 0.2636, 0.2636]], "relaxed_in": "RPBE", "starting_structure": "a measured one from the Crystallography Open Database", "before_relaxation": {"space_group": "Fd-3m", "origin_choice": 2, "cell": {"a": 8.09}, "sites": [["Mg", "8a", 0.125, 0.125, 0.125], ["Al", "16d", 0.5, 0.5, 0.5], ["O", "32e", 0.2633, 0.2633, 0.2633]]}}, "values": {"volume_Å3_per_atom": 9.97, "density_g_per_cm3": 3.38, "formation_energy_eV_per_atom": -2.77, "band_gap_eV": 5.04, "least_direct_gap_eV": 5.05, "magnetic_order": "none"}, "measured": ["Measured at an unlisted temperature: a = 8.090 Å (Finger et al., Physics and Chemistry of Minerals, 1986; COD 9005807). The relaxed volume is 5.5% larger. In the measured cell, the relaxed fractional coordinates put every atom within 0.01 Å of its measured place."], "notes_on_the_results": {"notes": ["Relaxed MgAl₂O₄: space group Fd-3m, 14 atoms in the primitive cell, 9.97 Å³ per atom, 3.38 g/cm³", "Neighbours: Mg has 4 O at 1.98 Å [MgO₄ tetrahedron]. Al has 6 O at 1.95 Å [AlO₆ octahedron, angles 83 to 97°]. O has 3 Al at 1.95 Å and 1 Mg at 1.98 Å. The shortest Al–Al distance is 2.91 Å, Mg–Al 3.41 Å and Mg–Mg 3.57 Å.", "Formation energy: −2.770 eV per atom, from hcp Mg (space group P6_3/mmc), fcc Al (space group Fm-3m) and O₂ molecules.", "Magnetism: no moments survive from a start with parallel spins.", "Band gap (RPBE): 5.04 eV, indirect, from a point near k = (0.24, 0.24, 0.05) to Γ. At their nearest, the two edges' k-points lie 0.26 Å⁻¹ apart. The least direct gap is 5.05 eV, at Γ. Here k is in the reciprocal axes of the conventional cell."]}, "run_times": {"this_calculation": ["RPBE single point, 2 runs (14 atoms): 4 s (4×4×4 k-mesh, spin-polarised) and 6 s (7×7×7 k-mesh) on 4 vCPUs (Intel Xeon).", "RPBE relaxation (14 atoms, 4×4×4 k-mesh, 5 steps): 5 s on 4 vCPUs (Intel Xeon).", "RPBE single point with band energies, 2 runs (14 atoms, 4×4×4 k-mesh): 2 s (bands at 9 k-points) and 4 s (bands at 33 k-points) on 4 vCPUs (Intel Xeon).", "Together these used 84 vCPU-seconds."]}}